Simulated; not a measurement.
{"property": "adsorption energy", "adsorbate": "Br", "adsorbate_name": "bromine atom", "adsorbate_formula": "Br", "surface": "bare C54-TiSi₂(001)", "series": ["Adsorption of single atoms on bare C54-TiSi₂(001), changing the element", "Adsorption of Br on bare silicides and aluminides, changing the compound"], "definition": "The energy of the slab with one adsorbate, less those of the relaxed clean slab and the free adsorbate, so that a negative one means binding. It has no zero-point, thermal or spin–orbit term.", "method": "Plane-wave PAW DFT, with a dipole correction and Gaussian smearing of 0.2 eV, extrapolated to none. r²SCAN+rVV10 relaxed the slabs at a cutoff of 570 eV with a shifted 2×2 mesh, and their energies are single points with a Γ-centred 3×3 mesh. rev-vdW-DF2, vdW-DF2, optB88-vdW and RPBE each relaxed the lowest structure and its references again, with no search of its own (so a looser form may be lower in it) and with the slab scaled to its own lattice, at 510 eV (570 for vdW-DF2 and optB88-vdW). The free adsorbate is in a box, at Γ with 0.01 eV of smearing. The DFT code's cutoffs are the middle of a smooth edge, and its single points have its search for lower electronic states. The slab's runs have no spin, and that with the adsorbate was tested for a magnetic state.", "slab": "The slab was cut from the bulk crystal, with 4 atomic layers. The lowest 2 are held at the bulk's places. Its cell has 32 Ti and 64 Si, and one adsorbate on one side, which is 0.64 per nm².", "search": "The learned potential PET-MAD with D3 and another learned potential proposed poses from 128 starts and 8 further moves. DFT took a few steps in 10 trials, and went on to relax 2. The search didn't look for reactions with the surface or for sites beneath it, which may lie lower. Starts were put in contact, so a barrier may lie between the gas and a structure here.", "known_errors": "This sort of face wasn't checked against measurements. On others r²SCAN+rVV10 mostly bound small adsorbates too strongly, with mean errors of 23% for atoms, radicals and CO on bare metals, 31% for other molecules there and 41% on bare conducting compounds. Against the RPA on its own structures, on Cu, Ru, Mo and TiN, r²SCAN+rVV10 bound molecules more strongly by 0.42 eV on average (44%, in 38 cases), and atoms and radicals by 0.45 eV (12%, in 17). rev-vdW-DF2 did so by 21% and 13%. In 70 random cases, two searches that were at least as thorough as this one differed by over 0.05 eV in five (by up to 1.2 eV, or about 50%), and in a sixth only one of them found a minimum with the molecule whole. So a lower structure is missed in a few per cent or more. In 25 cases, 1.3 to 2 times the area moved the energy by 0.02 eV on average (1%), and 0.19 at most. On ten metallic faces two more held layers moved CO's and O's energies by 0.06 eV on average (2%), and by 0.13 at most.", "notes": ["This four-layer slab takes a slight (2×1) distortion, which is calculated and not a measured one.", "Relaxed again without the adsorbate, the slab ended 0.41 eV below its first form in r²SCAN+rVV10, and the energies count from that lower one. The search was then made again on the lowered slab, and its counts are of that second one.", "The energies here count from a higher, metastable form."], "doubts": ["Some of these results are doubtful; see the notes after them."], "adsorption_energy_eV": {"r²SCAN+rVV10": -3.92, "rev-vdW-DF2": null, "vdW-DF2": -3.18, "optB88-vdW": -3.78, "RPBE": null}, "why_null": {"rev-vdW-DF2": "The slab doesn't keep its form in that functional, where atoms of the clean one moved by up to 1.4 Å.", "RPBE": "The slab doesn't keep its form in that functional, where atoms of the clean one moved by up to 1.6 Å."}, "the_same_from_half_of_Br2_eV": {"r²SCAN+rVV10": -2.75, "rev-vdW-DF2": null, "vdW-DF2": -2.12, "optB88-vdW": -2.57, "RPBE": null}, "in_r²SCAN+rVV10": {"geometry": {"about": "A bond here is a distance within 0.4 Å of the sum of two covalent radii, or 0.3 Å with H.", "binding": "It is bonded to 2 Ti of the surface. Within the slab 2 Si–Ti and 1 Si–Si bonds opened and 1 Si–Ti and 1 Si–Si bonds formed.", "bonds_to_the_surface": {"adsorbate Br to surface Ti": {"ang": [2.65, 2.77], "bond_index_ICOBI": [0.46, 0.35]}}, "height_of_its_lowest_Br_over_the_outermost_Si_ang": 1.5, "largest_move_in_the_slab_but_for_H_ang": {"Si": 1.67}, "shortest_distance_to_its_periodic_images_ang": 12.55}, "parts_of_the_energy_eV": {"straining_the_slab": 0.31, "joining_the_two_in_those_shapes": -4.23}, "rVV10's_term_within_the_whole_eV": -0.19, "bader_charges_e": {"net_on_the_adsorbate's_atoms": -0.66, "at_its_closest_bonds_before_and_after": {"surface Ti": [1.19, 1.28]}}, "work_function_clean_and_covered_eV": [4.21, 4.36], "d_band_centre_of_the_clean_site_from_the_fermi_level_eV": {"Ti": 0.96}, "moments_muB": {"free_adsorbate": 1.0, "clean_slab": 0.0, "slab_with_the_adsorbate": 0.0, "of_which_on_the_adsorbate_by_hirshfeld": 0.0}, "vibrations": {"about": "Harmonic and unscaled. The slab is fixed but for atoms bonded to the adsorbate (unless 6.5 or more times as heavy as their partner), so some modes are partly the slab's. The zero-point change is with all of it fixed. The adsorbed list has only modes with over 12% of their kinetic energy on the adsorbate. Modes against the surface are rough, and those under 100 cm⁻¹ aren't listed.", "rougher_modes_mostly_of_the_slab's_atom_that_also_stretch_the_bond": [{"per_cm": 247, "largest_share_of_one_Br–Ti_bond's_stretching": 0.26, "share_of_kinetic_energy_on_the_adsorbate": 0.05}, {"per_cm": 226, "largest_share_of_one_Br–Ti_bond's_stretching": 0.32, "share_of_kinetic_energy_on_the_adsorbate": 0.06}, {"per_cm": 201, "largest_share_of_one_Br–Ti_bond's_stretching": 0.15, "share_of_kinetic_energy_on_the_adsorbate": 0.0}, {"per_cm": 188, "largest_share_of_one_Br–Ti_bond's_stretching": 0.25, "share_of_kinetic_energy_on_the_adsorbate": 0.03}], "change_of_zero_point_energy_on_adsorption_eV": 0.02}, "other_relaxed_structures": [{"binding": "It is bonded to 2 Ti of the surface.", "closest_bonds": ["adsorbate Br to surface Ti, 2.69 Å", "adsorbate Br to surface Ti, 2.79 Å"], "energy_from_the_same_zero_eV": -3.75}], "structure": {"about": "In Å, from the slab's nearest atom, with z along the outward normal.", "cell_ang": [[12.547, 0.0, 0.0], [-1.763, 12.492, 0.0], [0.0, 0.0, 23.0]], "adsorbate": ["Br 0.72 1.56 2.03"], "nearest_atoms_of_the_slab": ["Ti 0.00 0.00 0.00", "Ti 2.29 2.50 -0.05", "Si -0.46 3.07 -0.33", "Si 2.65 -0.05 -0.29", "Si 1.38 5.08 -0.12", "Ti 0.19 1.72 -2.30", "Si -0.68 -2.44 0.82", "Ti 1.70 -2.38 -0.17", "Si -2.37 -1.18 -0.16", "Si -2.96 3.48 -0.18", "Ti 4.60 3.33 -2.30", "Si 5.48 -0.32 -0.38", "Si 2.85 1.25 -2.29"]}}, "as_the_other_functionals_relaxed_it": {"vdW-DF2": {"lattice_longer_by_percent": 2.7, "binding": "It is bonded to 2 Ti of the surface. Within the slab 2 Si–Ti and 2 Si–Si bonds opened and 2 Si–Si and 1 Si–Ti bonds formed.", "bond_from_its_Br_to_Ti_ang": 2.67, "clean_slab's_largest_move_from_r²SCAN+rVV10's_scaled_one_ang": 0.4}, "optB88-vdW": {"lattice_longer_by_percent": 1.0, "bond_from_its_Br_to_Ti_ang": 2.66}}, "orbital_levels_from_the_vacuum_eV": {"about": "An empty level within 1.2 eV of the vacuum is left out.", "r²SCAN+rVV10": {"free_adsorbate": {"highest_filled": -7.73, "lowest_empty": -6.78}}}, "notes_on_the_results": {"doubts": ["The clean slab wasn't at its lowest form, and may have lower ones still."]}, "runs_below": "They are those on the slab with its adsorbate, and any that ran out of memory. The references' had like inputs, and are left out with their warnings. The first steps were stopped after six on purpose, which the DFT code can call a failure.", "run_times": ["relaxations with a learned potential, and not DFT, 2 runs (97 atoms): 10 to 11 s each on one shared H100.", "search for poses with the learned potential PET-MAD-S 1.6.0 and D3, 2 runs (97 atoms): 547 to 715 s each on 16 vCPUs (AMD EPYC).", "r²SCAN+rVV10 first steps from several poses in the DFT code, 6 runs (97 atoms): 334 to 1,219 s each on 8 vCPUs (AMD EPYC, Intel Xeon).", "r²SCAN+rVV10 relaxation, 4 runs (97 atoms): 118 to 639 s each on 8 vCPUs (AMD EPYC, Intel Xeon).", "r²SCAN+rVV10 forces at displaced structures, for vibrations, in the DFT code, 2 runs (97 atoms): 837 to 1,126 s each on 8 vCPUs (AMD EPYC).", "r²SCAN+rVV10 single point, 2 runs (97 atoms): 1,585 to 2,221 s each on 16 vCPUs (Intel Xeon).", "r²SCAN+rVV10 single point, 2 runs (97 atoms): 320 to 614 s each on 8 vCPUs (AMD EPYC, Intel Xeon).", "run in the DFT code that needed more memory, 2 runs: 457 to 894 s each on 8 vCPUs (AMD EPYC, Intel Xeon).", "rev-vdW-DF2 relaxation (97 atoms): 232 s on 8 vCPUs (Intel Xeon).", "rev-vdW-DF2 single point (97 atoms): 97 s on 8 vCPUs (AMD EPYC).", "vdW-DF2 relaxation (97 atoms): 373 s on 8 vCPUs (Intel Xeon).", "vdW-DF2 single point (97 atoms): 293 s on 8 vCPUs (Intel Xeon).", "optB88-vdW relaxation (97 atoms): 170 s on 8 vCPUs (AMD EPYC).", "optB88-vdW single point (97 atoms): 106 s on 8 vCPUs (AMD EPYC).", "RPBE relaxation (97 atoms): 137 s on 8 vCPUs (Intel Xeon).", "RPBE single point (97 atoms): 237 s on 8 vCPUs (Intel Xeon)."]}